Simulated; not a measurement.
{"formula": "NbVCSe2", "space_group": "P3m1", "property": "magnetic ground state among collinear orders", "method": {"name": "r²SCAN+rVV10", "program": "dft", "known_error": "On metals of V to Ni other than oxides and halides in our tests, it told rightly whether a magnet has a net moment or is an antiferromagnet in 82 of 96, made strong magnets' net moments 14% too large on average, and gave moments to 13 of 22 that have no magnetic order. Its competing phases and elements may have used any of our builds. Put on one zero, their energies agreed within 0.13 meV per atom in nine of ten, but about one magnetic run in fifty ended in another state."}, "values": {"magnetic_order": "none", "kind_of_order_is_decided_in_this_method": true, "net_moment_μB_per_formula_unit": 0.0}, "structure": {"cell": {"a": 3.226, "c": 8.951}, "sites": [["Nb", "1a", 0, 0, 0], ["V", "1b", "1/3", "2/3", 0.2473], ["C", "1c", "2/3", "1/3", 0.1349], ["Se", "1a", 0, 0, 0.4348], ["Se", "1b", "1/3", "2/3", 0.7963]], "relaxed_in": "r²SCAN+rVV10", "starting_structure": "a calculated one from the Open Quantum Materials Database"}, "ground_state": {"method": "r²SCAN+rVV10", "program": "dft", "energy_above_hull_meV_per_atom": 95}, "notes_on_the_results": {"notes": ["No lower state came from starting with parallel or opposed spins."]}}